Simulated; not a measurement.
{"material": "amorphous SiO₂/largely crystalline HfO₂ with an oxide layer of 50% B and 50% P", "family": "dipole layers between amorphous silica and largely crystalline hafnia", "design": {"dopant": "P", "codopant": "B", "share": 50}, "added_cations_1e14_per_cm2": {"B": 3.63, "P": 3.63}, "method": "Learned potentials made this structure. NEP89 quenched the two films, and PET-MAD relaxed them, and then, with every mass set to 25 u, melted the middle of the stack at 5000 K, held it at 3200 K for 4.5 ps, cooled it to 1400 K in 9 ps and then to 100 K, and relaxed it. r²SCAN at 500 eV (PAW, Γ point, dipole correction) then relaxed it for up to 12 steps, towards 0.12 eV/Å. Atoms tagged 0 stayed where the potentials put them, and those tagged 2 moved as one body. The undoped stacks' and crystalline oxides' values were calculated beforehand in the DFT code, with the same PAW files. A threshold shift is the vacuum step of a blank, which is the same stack with a layer of HfO₂, less this stack's. In trials with P alone, no chain of bonds joined the silica to the hafnia in 3 of 16 cells. The shift of such a cell is that of two separate faces with the oxide between them, and not of a bonded gate stack.", "check_against_measurements": "This method missed its check: for six elements, differences between mean shifts were 0.32 V off, where 0.25 was allowed and predicting no change gives 0.44. That supports a large change's direction, and not its size. The other quantities are unchecked. No measured shift was compared for B. No measured shift was compared for P.", "limits": "There is no silicon channel, gate metal or fixed charge, and the layer was put at the interface by hand. The potentials have no explicit long-range electrostatics. PET-MAD's energies favour large dipoles more than r²SCAN's do, so it probably exaggerates differences between layers. The slab's free faces can set its gap. The melt's height is fixed by an assumed volume for each oxide, which the added thickness mostly repeats.", "note": "This is one small glass. Its step scatters from glass to glass by 0.6 to 1.2 V, depending on the layer, so only the mean of many is a prediction. A state's shares are as the DFT code divides it among the atoms, and another division would give other shares.", "zero_of_the_shifts": "The blank only adds HfO₂ to HfO₂, which should shift nothing, yet its vacuum step lies 0.26 ± 0.05 V from that of the stack with no layer, for an unknown cause. So the zero of these shifts is unsure by about that much, and those from the blank were mostly more negative than the measured ones.", "threshold_shift_of_all_cells_V": {"mean": -0.343, "standard_error": 0.113, "cells": 126, "mean_from_the_stack_with_no_layer": -0.078}, "r2SCAN": {"vacuum_step_hafnia_less_silica_eV": -0.5, "slab_gap_eV": 3.792, "highest_filled_state_shares": {"Si": 0.0, "O": 0.96, "Hf": 0.04, "B": 0.0, "P": 0.0}, "lowest_empty_state_shares": {"Si": 0.0, "O": 0.37, "Hf": 0.61, "B": 0.0, "P": 0.01}, "threshold_shift_V": -1.432, "largest_force_left_eV_per_angstrom": 0.071, "dopants": {"B": {"effective_coordination_number": 2.87, "oxygen_bond_angstrom": 1.359, "share_of_its_oxygens_on_Si": 0.36, "share_of_its_oxygens_on_Hf": 0.45}, "P": {"effective_coordination_number": 3.93, "oxygen_bond_angstrom": 1.537, "share_of_its_oxygens_on_Si": 0.06, "share_of_its_oxygens_on_Hf": 0.75}}, "Si_O_Si_bridges": 45, "oxygens_on_one_Si": 6, "O_O_bonds": 0}, "structure_from_the_learned_potentials": {"cell_angstrom": [10.5, 10.5, 30.0], "elements": "Si O O O O Si Si O O O Si O Si O O Si Si O Si Si O O O O O O O Si O O Si O O O O O O O Si O Si Si O O Si O Si O O O O Si O O O O Si O O O Si O O Si O O Si O O Si Si Si O Hf Hf O O O O O O O O Hf O Hf O O O O O Hf O Hf O Hf O O O O O Hf Hf O O Hf Hf O O O O O Hf Hf O O O O Hf Hf O O O O Hf Hf O O O O Hf Hf O O Hf Hf O Hf Hf O O O Hf O B O P O P O O P P B O O O O O O B O O O O O B O", "tags": "000001011011011100101010101100101100001101100101011011011110000110100100221222121111112221212121122121112212111222111122122112111222222112212211111111111111111111111111", "positions_angstrom": [[2.89, 8.423, 6.069], [7.888, 6.806, 6.417], [8.286, 2.009, 7.396], [9.665, 8.575, 5.921], [4.387, 8.602, 5.494], [9.015, 3.291, 12.113], [6.776, 9.222, 8.951], [4.099, 3.325, 10.127], [0.984, 5.56, 13.381], [8.072, 8.752, 8.087], [0.342, 9.516, 12.575], [0.275, 5.872, 10.718], [1.938, 3.24, 7.136], [7.377, 10.435, 9.872], [8.565, 6.38, 13.252], [9.23, 5.747, 10.214], [1.843, 8.073, 8.61], [3.144, 2.26, 6.657], [8.34, 7.664, 12.283], [1.388, 6.0, 6.611], [6.243, 2.122, 10.744], [4.971, 0.527, 5.904], [1.609, 8.515, 12.577], [1.742, 9.541, 5.712], [8.676, 4.473, 11.049], [8.966, 5.626, 8.606], [8.544, 7.119, 10.772], [0.149, 4.587, 14.37], [0.643, 9.047, 8.069], [0.4, 2.81, 6.832], [0.286, 1.219, 10.439], [2.182, 4.626, 6.373], [4.208, 8.119, 12.042], [10.078, 3.522, 13.321], [7.006, 9.18, 5.659], [5.868, 2.868, 6.348], [1.496, 6.551, 8.142], [10.315, 5.756, 6.314], [2.697, 7.86, 11.583], [6.042, 8.194, 9.992], [8.16, 8.385, 6.492], [6.669, 0.639, 11.157], [7.49, 0.809, 12.535], [10.125, 0.452, 6.441], [8.85, 5.644, 6.982], [1.877, 1.603, 10.464], [0.329, 9.528, 6.531], [2.267, 8.358, 10.113], [4.987, 1.571, 8.408], [9.719, 2.135, 11.242], [2.679, 6.266, 11.6], [9.874, 1.693, 7.413], [0.225, 10.281, 11.167], [5.369, 10.244, 11.483], [2.157, 7.042, 5.634], [6.841, 8.231, 12.469], [5.607, 8.645, 11.496], [1.839, 3.889, 11.41], [9.447, 8.734, 12.772], [5.635, 9.435, 7.824], [4.702, 1.822, 6.815], [6.578, 3.609, 8.71], [3.113, 8.473, 7.686], [1.379, 5.37, 11.8], [0.828, 4.044, 15.714], [1.97, 3.516, 8.721], [2.497, 3.079, 10.18], [10.328, 1.296, 8.898], [8.047, 4.34, 6.518], [5.453, 2.708, 9.485], [7.188, 3.207, 7.24], [5.518, 9.542, 6.21], [3.518, 2.061, 22.678], [0.018, 0.591, 24.072], [3.517, 9.439, 20.031], [7.014, 2.061, 22.683], [5.263, 4.548, 24.448], [5.269, 6.989, 24.499], [2.708, 0.725, 19.255], [5.27, 9.798, 24.445], [4.893, 0.728, 20.638], [5.328, 9.464, 18.713], [9.099, 4.628, 19.344], [0.932, 0.111, 18.246], [0.709, 5.916, 17.743], [10.451, 3.008, 20.136], [0.015, 4.589, 22.491], [0.012, 7.312, 22.686], [0.023, 9.84, 22.487], [1.851, 2.916, 20.898], [1.771, 9.795, 24.442], [5.744, 7.52, 18.879], [3.515, 4.589, 22.493], [3.844, 5.359, 20.478], [0.016, 2.063, 22.685], [7.225, 4.271, 20.261], [9.802, 9.337, 18.34], [3.516, 7.31, 22.689], [8.764, 4.548, 24.447], [6.343, 1.549, 16.857], [7.02, 7.308, 22.68], [2.334, 4.149, 17.218], [9.699, 4.584, 17.441], [1.953, 8.497, 20.849], [1.77, 1.737, 24.495], [3.519, 0.591, 24.07], [4.756, 1.657, 15.591], [8.762, 6.993, 24.506], [5.816, 4.152, 15.905], [7.52, 0.882, 18.941], [8.58, 2.911, 20.951], [3.522, 9.835, 22.488], [7.016, 5.842, 24.075], [8.764, 3.178, 22.974], [3.484, 3.991, 19.023], [10.477, 1.174, 19.572], [4.494, 10.205, 15.841], [0.694, 3.369, 18.251], [7.015, 0.593, 24.074], [8.766, 8.428, 22.971], [2.084, 8.956, 18.396], [1.764, 4.545, 24.447], [8.77, 9.801, 24.439], [5.389, 8.52, 20.854], [3.609, 2.263, 20.217], [1.766, 8.426, 22.971], [9.923, 7.343, 19.8], [3.427, 2.693, 16.622], [2.77, 1.236, 14.488], [5.264, 1.741, 24.501], [5.265, 3.18, 22.973], [5.269, 8.426, 22.972], [1.76, 6.987, 24.501], [7.017, 9.838, 22.49], [0.011, 5.841, 24.077], [6.565, 10.232, 20.324], [3.752, 7.127, 19.256], [1.767, 3.179, 22.971], [3.513, 5.84, 24.078], [8.462, 9.185, 20.57], [8.764, 1.741, 24.5], [7.017, 4.586, 22.492], [1.382, 7.155, 19.266], [2.367, 9.338, 15.183], [4.162, 6.691, 16.337], [4.117, 7.881, 15.739], [9.01, 8.46, 19.32], [9.327, 5.302, 15.171], [7.311, 2.039, 17.929], [8.615, 2.611, 17.369], [7.745, 7.913, 18.62], [6.538, 5.359, 16.317], [1.729, 0.265, 14.947], [6.981, 1.931, 13.228], [1.922, 5.703, 20.44], [6.591, 3.15, 18.746], [5.503, 6.45, 16.968], [7.675, 5.325, 17.311], [0.609, 0.021, 13.868], [1.018, 0.627, 16.267], [8.309, 5.964, 14.494], [3.262, 5.753, 16.458], [7.654, 3.096, 12.98], [5.874, 1.865, 13.976], [5.158, 3.516, 20.898], [5.952, 5.88, 20.051], [3.693, 9.171, 15.609], [7.08, 6.174, 15.06]]}, "structure_after_r2SCAN": {"cell_angstrom": [10.5, 10.5, 30.0], "elements": "Si O O O O Si Si O O O Si O Si O O Si Si O Si Si O O O O O O O Si O O Si O O O O O O O Si O Si Si O O Si O Si O O O O Si O O O O Si O O O Si O O Si O O Si O O Si Si Si O Hf Hf O O O O O O O O Hf O Hf O O O O O Hf O Hf O Hf O O O O O Hf Hf O O Hf Hf O O O O O Hf Hf O O O O Hf Hf O O O O Hf Hf O O O O Hf Hf O O Hf Hf O Hf Hf O O O Hf O B O P O P O O P P B O O O O O O B O O O O O B O", "tags": "000001011011011100101010101100101100001101100101011011011110000110100100221222121111112221212121122121112212111222111122122112111222222112212211111111111111111111111111", "positions_angstrom": [[2.89, 8.423, 6.069], [7.888, 6.806, 6.417], [8.286, 2.009, 7.396], [9.665, 8.575, 5.921], [4.387, 8.602, 5.494], [9.027, 3.249, 12.07], [6.776, 9.222, 8.951], [4.097, 3.322, 10.125], [0.997, 5.556, 13.355], [8.072, 8.752, 8.087], [0.342, 9.465, 12.529], [0.272, 5.874, 10.712], [1.938, 3.24, 7.136], [7.374, 10.435, 9.861], [8.57, 6.354, 13.233], [9.228, 5.731, 10.209], [1.843, 8.073, 8.61], [3.144, 2.26, 6.657], [8.329, 7.636, 12.278], [1.388, 6.0, 6.611], [6.237, 2.112, 10.739], [4.971, 0.527, 5.904], [1.578, 8.427, 12.54], [1.742, 9.541, 5.712], [8.69, 4.424, 10.997], [8.966, 5.626, 8.606], [8.522, 7.088, 10.767], [0.174, 4.54, 14.31], [0.643, 9.047, 8.069], [0.4, 2.81, 6.832], [0.297, 1.18, 10.428], [2.182, 4.626, 6.373], [4.205, 8.107, 12.036], [10.12, 3.503, 13.231], [7.006, 9.18, 5.659], [5.868, 2.868, 6.348], [1.496, 6.551, 8.142], [10.315, 5.756, 6.314], [2.704, 7.823, 11.564], [6.043, 8.19, 9.989], [8.16, 8.385, 6.492], [6.67, 0.631, 11.15], [7.51, 0.8, 12.509], [10.125, 0.452, 6.441], [8.85, 5.644, 6.982], [1.886, 1.579, 10.453], [0.329, 9.528, 6.531], [2.29, 8.35, 10.102], [4.987, 1.571, 8.408], [9.712, 2.066, 11.227], [2.699, 6.228, 11.546], [9.874, 1.693, 7.413], [0.246, 10.221, 11.113], [5.374, 10.231, 11.475], [2.157, 7.042, 5.634], [6.832, 8.207, 12.469], [5.606, 8.633, 11.495], [1.824, 3.868, 11.393], [9.43, 8.721, 12.74], [5.635, 9.435, 7.824], [4.702, 1.822, 6.815], [6.578, 3.609, 8.71], [3.113, 8.473, 7.686], [1.385, 5.356, 11.777], [0.859, 3.927, 15.604], [1.97, 3.516, 8.721], [2.496, 3.06, 10.175], [10.328, 1.296, 8.898], [8.047, 4.34, 6.518], [5.453, 2.709, 9.486], [7.188, 3.207, 7.24], [5.518, 9.542, 6.21], [3.549, 1.88, 22.52], [0.048, 0.409, 23.914], [3.553, 9.295, 19.882], [7.045, 1.879, 22.525], [5.294, 4.366, 24.29], [5.3, 6.808, 24.341], [2.724, 0.575, 19.131], [5.301, 9.616, 24.287], [4.929, 0.585, 20.478], [5.387, 9.297, 18.576], [9.082, 4.51, 19.213], [0.952, -0.021, 18.134], [0.707, 5.781, 17.608], [10.482, 2.879, 20.02], [0.046, 4.407, 22.333], [0.043, 7.13, 22.528], [0.054, 9.658, 22.329], [1.894, 2.768, 20.741], [1.801, 9.613, 24.284], [5.777, 7.354, 18.726], [3.546, 4.408, 22.335], [3.86, 5.236, 20.35], [0.047, 1.882, 22.527], [7.218, 4.102, 20.128], [9.842, 9.177, 18.193], [3.547, 7.128, 22.531], [8.795, 4.367, 24.289], [6.44, 1.404, 16.672], [7.051, 7.126, 22.522], [2.337, 4.048, 17.128], [9.69, 4.439, 17.34], [1.995, 8.341, 20.693], [1.801, 1.555, 24.337], [3.55, 0.409, 23.912], [4.784, 1.638, 15.518], [8.793, 6.811, 24.348], [5.675, 3.915, 15.816], [7.576, 0.675, 18.769], [8.599, 2.759, 20.794], [3.553, 9.653, 22.33], [7.047, 5.66, 23.917], [8.795, 2.997, 22.816], [3.513, 3.88, 18.89], [10.518, 1.044, 19.465], [4.516, 10.179, 15.786], [0.709, 3.26, 18.142], [7.046, 0.411, 23.916], [8.796, 8.246, 22.813], [2.12, 8.824, 18.241], [1.794, 4.363, 24.289], [8.801, 9.62, 24.281], [5.422, 8.355, 20.699], [3.643, 2.123, 20.046], [1.796, 8.244, 22.813], [9.958, 7.194, 19.666], [3.394, 2.541, 16.584], [2.808, 1.19, 14.367], [5.295, 1.56, 24.343], [5.296, 2.999, 22.815], [5.3, 8.245, 22.814], [1.791, 6.805, 24.343], [7.048, 9.656, 22.332], [0.042, 5.659, 23.919], [6.594, 10.082, 20.189], [3.78, 6.976, 19.08], [1.798, 2.997, 22.813], [3.544, 5.658, 23.92], [8.459, 8.997, 20.389], [8.795, 1.559, 24.342], [7.048, 4.404, 22.334], [1.411, 7.03, 19.103], [2.421, 9.282, 15.078], [4.142, 6.592, 16.237], [4.158, 7.851, 15.794], [9.032, 8.282, 19.146], [9.321, 5.199, 15.101], [7.369, 1.855, 17.792], [8.68, 2.448, 17.263], [7.801, 7.704, 18.413], [6.454, 5.107, 16.187], [1.786, 0.212, 14.854], [6.972, 1.927, 13.181], [1.941, 5.564, 20.272], [6.616, 2.93, 18.624], [5.488, 6.252, 16.814], [7.603, 5.064, 17.155], [0.645, -0.019, 13.791], [1.077, 0.559, 16.173], [8.276, 5.807, 14.417], [3.223, 5.666, 16.287], [7.68, 3.081, 12.964], [5.822, 1.862, 13.84], [5.191, 3.363, 20.744], [5.976, 5.732, 19.908], [3.727, 9.134, 15.578], [6.992, 5.845, 14.884]]}, "run_times": ["melt and quench of 2 cells with the learned potential PET-MAD, 64 runs (168 atoms): 2,124 to 6,098 s each on 4 vCPUs (AMD EPYC, Intel Xeon).", "r²SCAN relaxation, 128 runs (168 atoms): 118 to 1,279 s each on 16 vCPUs (AMD EPYC, Intel Xeon).", "HSE06 single point, 4 runs (168 atoms): 417 to 1,063 s each on 16 vCPUs (AMD EPYC, Intel Xeon)."]}